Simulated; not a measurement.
{"formula": "C11H14CuN4O7", "space_group": "P-1", "property": "band gap", "method": {"name": "HSE06, without phonons or spin–orbit coupling", "program": "dft", "known_error": "In our tests on nine magnetic oxides of copper, HSE06's gap was always wider than the measured one, by 1.4 eV on average."}, "notes": ["Excitations within a partly filled d shell can absorb light far below this gap.", "Coordinates of k are in the reciprocal axes of the conventional cell.", "The remaining notes are on the crystal's structure and ground state.", "r²SCAN binds monovalent Cu in oxides too weakly against divalent Cu and the metal, by about 0.1 eV for each Cu atom in our test against measurement. So it makes Cu₂O unstable against CuO and Cu, though the real one is stable.", "r²SCAN+rVV10 can choose the wrong magnetic order, or give one to a crystal that really has none."], "caution": "The crystal's structure or ground state is in some doubt; see the notes after the results.", "structure": {"cell": {"a": 7.403, "b": 9.576, "c": 11.001, "alpha": 108.44, "beta": 96.93, "gamma": 113.45}, "sites": [["Cu", "2i", 0.0293, 0.2565, 0.0406], ["C", "2i", 0.0578, 0.2817, 0.3034], ["C", "2i", 0.093, 0.6577, 0.7281], ["C", "2i", 0.1492, 0.1769, 0.8059], ["C", "2i", 0.2081, 0.6099, 0.6494], ["C", "2i", 0.2286, 0.6203, 0.0392], ["C", "2i", 0.2371, 0.6086, 0.9007], ["C", "2i", 0.2423, 0.1222, 0.7137], ["C", "2i", 0.2832, 0.0877, 0.9485], ["C", "2i", 0.3415, 0.5599, 0.7011], ["C", "2i", 0.3561, 0.5574, 0.8278], ["C", "2i", 0.3663, 0.057, 0.7503], ["O", "2i", 0.0989, 0.2718, 0.4117], ["O", "2i", 0.1279, 0.8155, 0.4176], ["O", "2i", 0.1246, 0.6915, 0.089], ["O", "2i", 0.1347, 0.2387, 0.2079], ["O", "2i", 0.3155, 0.5609, 0.0958], ["O", "2i", 0.3317, 0.6336, 0.3668], ["O", "2i", 0.3523, 0.1207, 0.4193], ["N", "2i", 0.1127, 0.6572, 0.8496], ["N", "2i", 0.1699, 0.1635, 0.9242], ["N", "2i", 0.2877, 0.0505, 0.0565], ["N", "2i", 0.3867, 0.0397, 0.8658], ["H", "2i", 0.0532, 0.2319, 0.785], ["H", "2i", 0.056, 0.7845, 0.4807], ["H", "2i", 0.194, 0.7434, 0.3931], ["H", "2i", 0.196, 0.6124, 0.5512], ["H", "2i", 0.2209, 0.133, 0.6188], ["H", "2i", 0.244, 0.1098, 0.1326], ["H", "2i", 0.258, 0.1661, 0.4061], ["H", "2i", 0.2686, 0.0115, 0.4201], ["H", "2i", 0.345, 0.6206, 0.2771], ["H", "2i", 0.4004, 0.0196, 0.082], ["H", "2i", 0.435, 0.5229, 0.6427], ["H", "2i", 0.4587, 0.5191, 0.8704], ["H", "2i", 0.4519, 0.0159, 0.6863], ["H", "2i", 0.4601, 0.7253, 0.4334]], "relaxed_in": "r²SCAN+rVV10", "starting_structure": "a measured one from the Crystallography Open Database"}, "values": {"band_gap_eV": 3.68, "gap_type": "indirect, but nearly direct", "valence_top_at": "zone-boundary point k = (0.5, 0, −0.5)", "conduction_bottom_at": "zone-boundary point k = (0.5, −0.5, 0)", "least_direct_gap_eV": 3.71, "least_direct_gap_at": "zone-boundary point k = (0.5, 0, −0.5)", "sizes_of_the_largest_moments_within_atomic_spheres_μB": {"Cu": 0.72}}, "ground_state": {"method": "r²SCAN+rVV10", "program": "dft", "energy_above_hull_meV_per_atom": 161, "band_gap_eV": 1.77, "magnetic_order": "antiferromagnetic", "kind_of_order_is_decided_in_this_method": false}, "notes_on_the_results": {"notes": ["The remaining notes are on the crystal's structure and ground state.", "Its volume ends 8% smaller than in the measured structure from which it began. The calculation leaves out thermal and zero-point expansion.", "The magnetic order is undecided, since the lowest states are too close to rank with confidence."]}, "run_times": {"this_property": ["HSE06 single point with band energies (74 atoms, 18 k-points, bands at 6 k-points, spin-polarised): 3.6 min on 32 vCPUs (Intel Xeon)."]}}